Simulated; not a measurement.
{"property": "hyperfine couplings of a paramagnetic defect, as ESR and ENDOR would see them", "host": "4H-SiC", "formula": "SiC", "defect": "an interstitial O", "symbol": "O_i", "charge": -1, "spin_S": "1/2", "method": "Every coupling is calculated by DFT, and not measured, in the plane-wave PAW program VASP 6.6.1 (a patched build), with the tensors as in Szász, Hornos, Marsman and Gali (Phys. Rev. B 88, 075202). Each is under its method's name: the screened hybrid HSE06; DD-PBE0, an unscreened hybrid with a share of 1/ε∞ = 0.151 of exact exchange (with ε∞ from r²SCAN in our DFT code); the meta-GGA r²SCAN; or the GGA PBEsol. With less exact exchange a trapped carrier tends to spread further. The cell has 160 sites, on r²SCAN's lattice from our DFT code, with the Γ point alone, a cutoff of 400 eV and the PAW files C, O and Si_GW. The starting structure and the spin came from an earlier search over sites, shapes and spins, in r²SCAN and HSE06 in our DFT code. HSE06 relaxed it at that spin, aiming at forces under 0.05 eV/Å. Each method was then made self-consistent at that one structure and spin, from HSE06's orbitals. To show the one k-point's error, which is probably smaller in the hybrids, PBEsol was also run on a 2×2×2 Monkhorst–Pack mesh. The contact term includes VASP's perturbative term for the core's polarisation at C and O, which VASP finds with a GGA's potential in every method. It leaves out the frozen core's polarisation at Si. The calculation is scalar-relativistic, with no spin–orbit coupling, and so has no g shift and no orbital term. It has no vibrations either. Nuclear spins, moments and abundances are from EasySpin's table, after Stone (IAEA INDC(NDS)-0658 and 0650).", "lab_check": "For nuclei other than transition-metal guests' own, the method passed its check against 73 measured couplings of 45 centres: HSE06's median error in a coupling's size was 7%, with 65 within 30%. DD-PBE0's was 7%, r²SCAN's 10% and PBEsol's 19%. HSE06's median error in 16 measured quadrupole couplings' sizes was 8%, and 58 of 71 centres had the point group of their source's model. Signs weren't checked, and many of the measured values were read from abstracts or from others' tables. Another 8 measured centres have no finished calculation.", "known_error": "In tests in HSE06 on a few centres, the largest coupling of the atom with the most spin changed by up to 7% in a cell twice as large (5 centres, in SiC, AlN, Si₃N₄ and HfO₂), by up to 3% with a higher cutoff and finer grids (9 centres), and by under 1% when relaxed further (10). In the first two of those tests, weaker couplings changed by up to 11% and 6%. All of those were at the Γ point. For five more centres in smaller cells of InGaZnO₄, In₂O₃ and ZnO, three of them at a mean-value point, the higher cutoff and finer grids changed none by over 4%. In narrower gaps the spin reaches further, and the errors are larger: for Se⁺ in Si, in PBEsol, 512 sites on a mesh changed the nearest Si's coupling by about 20%, and a weaker one by over a factor of two. Each PAW file was tested on a few small radicals or free ions, against all-electron X2C in PySCF in the same functional, with the coupling's operator by our own code. Each isotope below has VASP's error in a for the worst test with s-like spin, and for the worst with pure p or d spin, whose a comes from polarisation alone, where there was such a test. Those errors are percentages of the all-electron HSE06 value, and a positive one lies on the side away from zero. With p or d spin, much of r²SCAN's and PBEsol's difference from HSE06 in a is this error in the core's treatment, so b and the atoms' spins compare the functionals more fairly. The field gradients weren't tested in that way. Quadrupole couplings of B, Zn, Ga, Ge and In may be somewhat off. Searching 61 defects again, with three times the random moves, found a lower state at 7 of their 183 stable charges (4%).", "definitions": "Couplings are for H = S·A·I, with the state's whole spin S, and include the sign of the isotope's magnetic moment. The isotropic part a is the contact term. The axial part b is half of the dipolar principal value of largest size, so an axial tensor has a + 2b along its axis and a − b across it. At g = 2, 28.0 MHz splits a line by 1 mT. Vzz is the electric field gradient's principal value of largest size, and η is |Vxx − Vyy|/|Vzz|. In the methods other than HSE06, b and Vzz are from the principal values whose axes lie nearest to HSE06's. An atom's spin is the net spin, in electrons, of all the space that is nearer to it than to any other atom, so a vacancy's is shared among its neighbours. The parts by angular momentum are those within its PAW sphere, which misses much of a diffuse orbital and can take in some of a neighbour's. Places are in Å from the defect's middle. They and the axes are in the Cartesian frame of the primitive cell below. A small v is a vacancy.", "notes": ["In the search this charge was never the lowest, at any Fermi level in the gap, so it would be seen only out of equilibrium, as after light or irradiation.", "In HSE06 13% of the net spin lies on the half of the cell's atoms that are furthest from the defect and from its main spins, so its couplings probably depend on the cell's size.", "In PBEsol on the mesh a level is partly filled, or a filled one lies above an empty one, so there the state isn't a gapped ground state at this spin."], "structure_in_HSE06": {"in_words": "One O lies between the sites, with 1 C at 1.41 Å and 2 Si at 1.63 to 2.01 Å. Of the host's other atoms, these have drawn apart: Si–C from 1.90 to 2.83 Å.", "atoms_as_element_x_y_z_spin": ["O 0.00 0.00 0.00 0.01", "C 0.51 0.30 1.27 0.01", "Si 0.41 0.24 -1.56 0.19", "Si -1.09 -0.63 1.57 0.00", "C -1.19 -0.68 -1.87 0.03"]}, "spin_on_all_atoms_by_element": {"HSE06": {"C": 0.3, "O": 0.01, "Si": 0.69}, "DD-PBE0": {"C": 0.31, "O": 0.01, "Si": 0.68}, "r²SCAN": {"C": 0.31, "O": 0.01, "Si": 0.68}, "PBEsol": {"C": 0.33, "O": 0.01, "Si": 0.67}, "PBEsol on the mesh": {"C": 0.34, "O": 0.01, "Si": 0.66}}, "isotopes": {"¹⁷O": {"I": "5/2", "γ/2π_MHz/T": -5.774, "Q_barn": -0.0256, "natural_abundance_percent": 0.038, "tests_on_radicals": {"with s-like spin": {"all_electron_a_in_HSE06_MHz": -275, "VASP's_error_percent": {"HSE06": 3, "r²SCAN": 15, "PBEsol": 6}}, "with pure p spin": {"all_electron_a_in_HSE06_MHz": -58.8, "VASP's_error_percent": {"HSE06": 5, "r²SCAN": 69, "PBEsol": 19}}, "VASP's_error_in_b_in_HSE06_percent": 2}}, "²⁹Si": {"I": "1/2", "γ/2π_MHz/T": -8.465, "natural_abundance_percent": 4.6832, "tests_on_radicals": {"with s-like spin": {"all_electron_a_in_HSE06_MHz": -416, "VASP's_error_percent": {"HSE06": 1, "r²SCAN": -5, "PBEsol": 2}}, "with pure p spin": {"all_electron_a_in_HSE06_MHz": -145, "VASP's_error_percent": {"HSE06": 3, "r²SCAN": -15, "PBEsol": 8}}, "VASP's_error_in_b_in_HSE06_percent": -1}}, "¹³C": {"I": "1/2", "γ/2π_MHz/T": 10.708, "natural_abundance_percent": 1.07, "tests_on_radicals": {"with s-like spin": {"all_electron_a_in_HSE06_MHz": 288, "VASP's_error_percent": {"HSE06": 1, "r²SCAN": 9, "PBEsol": 5}}, "with pure p spin": {"all_electron_a_in_HSE06_MHz": 83.2, "VASP's_error_percent": {"HSE06": 5, "r²SCAN": 40, "PBEsol": 19}}, "VASP's_error_in_b_in_HSE06_percent": 3}}}, "about_the_shells": "No symmetry was imposed on the runs. The approximate point group has those of the crystal's operations that keep the nearby atoms within 0.07 Å (0.2 Å in a flexible network, if its bonds match), and the main spins and their couplings within 15%, in HSE06 or on a mesh if one was run. Spins and tensors are averaged over it, since the supercell and its k-point often have less symmetry than the defect. Where they split like nuclei by more than that, the group found is too low. A shell is the nuclei of one element that lie about as far from the defect's middle and whose principal values match within about 5% of the largest, by symmetry or by chance. Its values are their mean, and its place, neighbours and axis are those of one of them. Only the defect's own atoms, those with the most spin and the most strongly coupled are given, and none that lies nearly as close to the defect's image in the next cell. The values are for one frozen structure, whose spin can be gathered on fewer atoms than ESR finds. A real centre that hops or tunnels between like distortions shows their average, and one on another of the host's sites may differ.", "approximate_point_group": "Cs", "shells": [{"nucleus": "¹⁷O", "count": 1, "role": "the defect's own", "place_Å": "0.00 0.00 0.00", "from_the_nearest_atom_with_the_most_spin_Å": 1.63, "neighbours": "1 C at 1.41 Å and 2 Si at 1.63 to 2.01 Å", "spin_on_each_atom": {"HSE06": 0.01, "DD-PBE0": 0.01, "r²SCAN": 0.009, "PBEsol": 0.01, "PBEsol on the mesh": 0.009}, "spin_in_its_sphere_in_HSE06": {"s": 0.004}, "isotropic_a_MHz": {"HSE06": -41.5, "DD-PBE0": -40.8, "r²SCAN": -39.8, "PBEsol": -38.7, "PBEsol on the mesh": -35.5}, "core's_part_of_a_in_HSE06_MHz": -0.94, "axial_b_MHz": {"HSE06": -0.36, "DD-PBE0": -0.33, "r²SCAN": -0.35, "PBEsol": -0.27, "PBEsol on the mesh": -0.36}, "principal_values_in_HSE06_MHz": [-42.2, -41.2, -41.1], "axis_of_b_in_HSE06": "0.66 0.38 -0.64", "quadrupole_coupling_eQVzz/h_MHz": {"HSE06": -8.75, "DD-PBE0": -8.66, "r²SCAN": -8.69, "PBEsol": -8.27, "PBEsol on the mesh": -8.31}, "η_in_HSE06": 0.46}, {"nucleus": "²⁹Si", "count": 1, "role": "the one with the most spin in HSE06", "place_Å": "0.41 0.24 -1.56", "neighbours": "1 O at 1.63 Å and 3 C at 1.86 to 1.88 Å", "spin_on_each_atom": {"HSE06": 0.192, "DD-PBE0": 0.181, "r²SCAN": 0.199, "PBEsol": 0.148, "PBEsol on the mesh": 0.144}, "spin_in_its_sphere_in_HSE06": {"s": 0.013, "p": 0.05, "d": 0.021}, "isotropic_a_MHz": {"HSE06": -112, "DD-PBE0": -108, "r²SCAN": -114, "PBEsol": -103, "PBEsol on the mesh": -79.2}, "axial_b_MHz": {"HSE06": -18.8, "DD-PBE0": -17.8, "r²SCAN": -19.9, "PBEsol": -14.5, "PBEsol on the mesh": -14.1}, "principal_values_in_HSE06_MHz": [-150, -93.6, -93.2], "axis_of_b_in_HSE06": "-0.08 -0.04 1.00"}, {"nucleus": "¹³C", "count": 2, "place_Å": "0.46 -3.27 -1.68", "from_the_nearest_atom_with_the_most_spin_Å": 3.52, "neighbours": "4 Si at 1.89 to 1.90 Å", "spin_on_each_atom": {"HSE06": 0.008, "DD-PBE0": 0.008, "r²SCAN": 0.008, "PBEsol": 0.009, "PBEsol on the mesh": 0.009}, "spin_in_its_sphere_in_HSE06": {"s": 0.005}, "isotropic_a_MHz": {"HSE06": 40.8, "DD-PBE0": 42.0, "r²SCAN": 39.1, "PBEsol": 44.5, "PBEsol on the mesh": 41.3}, "core's_part_of_a_in_HSE06_MHz": 1.19, "axial_b_MHz": {"HSE06": 0.13, "DD-PBE0": 0.12, "r²SCAN": 0.13, "PBEsol": 0.09, "PBEsol on the mesh": 0.24}, "principal_values_in_HSE06_MHz": [41.1, 40.8, 40.6]}, {"nucleus": "¹³C", "count": 2, "place_Å": "2.04 -0.64 -1.74", "from_the_nearest_atom_with_the_most_spin_Å": 1.86, "neighbours": "4 Si at 1.86 to 1.87 Å", "spin_on_each_atom": {"HSE06": 0.028, "DD-PBE0": 0.027, "r²SCAN": 0.028, "PBEsol": 0.025, "PBEsol on the mesh": 0.024}, "spin_in_its_sphere_in_HSE06": {"s": 0.004}, "isotropic_a_MHz": {"HSE06": 32.7, "DD-PBE0": 31.3, "r²SCAN": 36.0, "PBEsol": 25.8, "PBEsol on the mesh": 19.7}, "core's_part_of_a_in_HSE06_MHz": 0.88, "axial_b_MHz": {"HSE06": 0.81, "DD-PBE0": 0.81, "r²SCAN": 0.9, "PBEsol": 0.84, "PBEsol on the mesh": 0.89}, "principal_values_in_HSE06_MHz": [34.3, 32.1, 31.6], "axis_of_b_in_HSE06": "0.83 -0.20 0.52"}, {"nucleus": "¹³C", "count": 1, "place_Å": "3.53 2.04 -1.68", "from_the_nearest_atom_with_the_most_spin_Å": 3.6, "neighbours": "4 Si at 1.88 to 1.90 Å", "spin_on_each_atom": {"HSE06": 0.007, "DD-PBE0": 0.007, "r²SCAN": 0.007, "PBEsol": 0.007, "PBEsol on the mesh": 0.009}, "spin_in_its_sphere_in_HSE06": {"s": 0.004, "p": 0.001}, "isotropic_a_MHz": {"PBEsol": 31.4, "PBEsol on the mesh": 42.9}, "core's_part_of_a_in_HSE06_MHz": 0.78, "axial_b_MHz": {"HSE06": 0.32, "DD-PBE0": 0.31, "r²SCAN": 0.31, "PBEsol": 0.27, "PBEsol on the mesh": 0.2}, "principal_values_in_HSE06_MHz": [33.1, 32.3, 32.0], "axis_of_b_in_HSE06": "0.87 0.50 0.04"}, {"nucleus": "¹³C", "count": 1, "caution": "Some of these results are doubtful; see the notes after them.", "place_Å": "-1.19 -0.68 -1.87", "from_the_nearest_atom_with_the_most_spin_Å": 1.88, "neighbours": "4 Si at 1.82 to 1.88 Å", "spin_on_each_atom": {"HSE06": 0.032, "DD-PBE0": 0.03, "r²SCAN": 0.032, "PBEsol": 0.027, "PBEsol on the mesh": 0.028}, "spin_in_its_sphere_in_HSE06": {"s": 0.004, "p": 0.006}, "isotropic_a_MHz": {"HSE06": 27.2, "DD-PBE0": 24.5, "PBEsol": 17.0, "PBEsol on the mesh": 33.2}, "core's_part_of_a_in_HSE06_MHz": -0.68, "axial_b_MHz": {"HSE06": 1.89, "DD-PBE0": 1.8, "r²SCAN": 1.98, "PBEsol": 1.54, "PBEsol on the mesh": 1.49}, "principal_values_in_HSE06_MHz": [30.9, 25.4, 25.2], "axis_of_b_in_HSE06": "0.86 0.50 -0.07", "notes_on_the_results": {"caution": ["Between the one k-point and the mesh, PBEsol differs by over a third in this shell's largest hyperfine coupling, so every method is rough there."]}}, {"nucleus": "¹³C", "count": 2, "place_Å": "3.54 -1.52 -4.21", "from_the_nearest_atom_with_the_most_spin_Å": 4.47, "neighbours": "4 Si at 1.88 to 1.89 Å", "spin_on_each_atom": {"HSE06": 0.013, "DD-PBE0": 0.013, "r²SCAN": 0.013, "PBEsol": 0.012, "PBEsol on the mesh": 0.011}, "spin_in_its_sphere_in_HSE06": {"s": 0.004, "p": 0.005}, "isotropic_a_MHz": {"HSE06": 24.9, "DD-PBE0": 24.9, "r²SCAN": 24.5, "PBEsol": 24.5, "PBEsol on the mesh": 20.4}, "core's_part_of_a_in_HSE06_MHz": -0.44, "axial_b_MHz": {"HSE06": 1.06, "DD-PBE0": 1.04, "r²SCAN": 1.1, "PBEsol": 0.93, "PBEsol on the mesh": 0.85}, "principal_values_in_HSE06_MHz": [27.1, 23.9, 23.9], "axis_of_b_in_HSE06": "-0.61 0.24 0.76"}, {"nucleus": "²⁹Si", "count": 2, "caution": "Some of these results are doubtful; see the notes after them.", "place_Å": "1.99 -0.61 -3.62", "from_the_nearest_atom_with_the_most_spin_Å": 2.73, "neighbours": "4 C at 1.87 to 1.89 Å", "spin_on_each_atom": {"HSE06": 0.055, "DD-PBE0": 0.053, "r²SCAN": 0.055, "PBEsol": 0.044, "PBEsol on the mesh": 0.042}, "spin_in_its_sphere_in_HSE06": {"s": 0.002, "p": 0.004, "d": 0.011}, "isotropic_a_MHz": {"HSE06": -18.6, "DD-PBE0": -18.7, "r²SCAN": -17.0, "PBEsol": -21.0, "PBEsol on the mesh": -10.8}, "axial_b_MHz": {"HSE06": -1.76, "DD-PBE0": -1.72, "r²SCAN": -1.62, "PBEsol": -1.52, "PBEsol on the mesh": -1.6}, "principal_values_in_HSE06_MHz": [-22.1, -16.9, -16.8], "axis_of_b_in_HSE06": "0.87 -0.42 -0.26", "notes_on_the_results": {"caution": ["Between the one k-point and the mesh, PBEsol differs by over a third in this shell's largest hyperfine coupling, so every method is rough there."]}}], "agreement_between_methods": {"about": "Each is against HSE06. The overlap is 1 − Σ|s − s′|/Σ(|s| + |s′|) over all atoms, and is 1 where their spins are the same. The counts and the mean are over the shells above that have a principal value of 5 MHz or more in HSE06, and the mean is of the changes' sizes, in the principal value whose axis lies nearest to that of HSE06's largest.", "DD-PBE0": {"overlap_of_the_atoms'_spins": 0.98, "shells_with_the_same_sign_of_a": "8 of 8", "same_strongest_shell": true, "mean_change_in_the_largest_principal_value_percent": 3}, "r²SCAN": {"overlap_of_the_atoms'_spins": 0.98, "shells_with_the_same_sign_of_a": "8 of 8", "same_strongest_shell": true, "mean_change_in_the_largest_principal_value_percent": 6}, "PBEsol": {"overlap_of_the_atoms'_spins": 0.9, "shells_with_the_same_sign_of_a": "8 of 8", "same_strongest_shell": true, "mean_change_in_the_largest_principal_value_percent": 12}}, "host_crystal": {"space_group": "P6_3mc", "primitive_cell_Å": ["3.0779 0.0000 0.0000", "-1.5390 2.6655 0.0000", "0.0000 0.0000 10.0772"], "supercell_matrix": [[0, 4, 0], [2, -1, -1], [-5, -2, 0]], "nearest_image_Å": 12.3}, "run_times": ["a rough start in PBEsol or PBEsol+U, an HSE06 relaxation, and the couplings in HSE06 and then in the three other methods, and in PBEsol on a mesh, in VASP (161 atoms): 3,995 s on 16 vCPUs (AMD EPYC)."]}